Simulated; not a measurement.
{"formula": "Ca6Si3O11(OH)2", "space_group": "P-1", "property": "elastic stiffness", "method": {"name": "r²SCAN, from the stresses under strains of about 1% with the atoms relaxed, at 0 K", "program": "dft", "known_error": "In our tests of r²SCAN on semiconductors and insulators without moments, the bulk modulus was typically 6% from the measured one (167 crystals), and the shear modulus 4%, mostly too high (57)."}, "notes": ["The constants are the independent ones, in Voigt's notation, with x along a and y in the plane of a and b.", "The first three moduli are a polycrystal's, as Hill's means of Reuss's and Voigt's bounds, and they give the sound speeds and the Debye temperature. The hydrostatic bulk modulus is a single crystal's, in the limit of zero pressure. The minimum conductivity is Cahill's estimate of what vibrations alone would carry in the same solid fully disordered, at high temperature, and isn't the crystal's.", "An elastically stable crystal can still have unstable vibrations.", "The remaining notes are on the crystal's structure and ground state.", "The gap in r²SCAN is typically 20 to 30% too narrow, by our tests."], "values": {"bulk_modulus_GPa": 93.0, "shear_modulus_GPa": 48.1, "young_modulus_GPa": 123, "poisson_ratio": 0.28, "elastically_stable": true, "elastic_constants_GPa": {"C11": 169, "C12": 46.5, "C13": 67.5, "C22": 154, "C23": 59.1, "C33": 174, "C44": 44.2, "C55": 53.5, "C66": 39.9, "C14": -4.7, "C15": -1.2, "C16": 7.6, "C24": -3.3, "C25": 10.1, "C26": -5.8, "C34": 0.6, "C35": -3.5, "C36": 0.1, "C45": 3.2, "C46": -3.0, "C56": -0.4}, "density_g_per_cm3": 2.99, "hydrostatic_bulk_modulus_GPa": 92.4, "bulk_modulus_bounds_GPa": [92.4, 93.6], "shear_modulus_bounds_GPa": [47.1, 49.1], "universal_anisotropy_index": 0.22, "bulk_over_shear_modulus": 1.93, "young_moduli_along_x_y_z_GPa": [136, 126, 134], "linear_compressibilities_along_x_y_z_per_TPa": [3.59, 4.38, 2.85], "longitudinal_sound_speed_km_per_s": 7.25, "transverse_sound_speed_km_per_s": 4.01, "mean_sound_speed_km_per_s": 4.47, "debye_temperature_K": 575, "minimum_lattice_thermal_conductivity_W_per_m_K": 1.6}, "measured": ["Measured: density 2.94 g/cm³ (cement phase Y, triclinic, single crystal, X-ray density, X-ray diffraction).", "Measured: density 2.97 g/cm³ (dellaite, calculated from X-ray cell).", "Measured: density 2.966 g/cm³ (dellaite, X-ray density)."], "structure": {"cell": {"a": 6.815, "b": 6.923, "c": 12.852, "alpha": 90.95, "beta": 97.67, "gamma": 98.15}, "sites": [["Ca", "2i", 0.0636, 0.035, 0.3233], ["Ca", "2i", 0.0948, 0.4765, 0.7041], ["Ca", "2i", 0.1833, 0.8118, 0.1248], ["Ca", "2i", 0.3095, 0.7956, 0.5124], ["Ca", "2i", 0.3914, 0.4724, 0.2901], ["Ca", "2i", 0.4214, 0.8036, 0.899], ["H", "2i", 0.303, 0.9694, 0.7278], ["H", "2i", 0.434, 0.8859, 0.3238], ["Si", "2i", 0.1129, 0.2888, 0.0979], ["Si", "2i", 0.2155, 0.3006, 0.509], ["Si", "2i", 0.3105, 0.2824, 0.8841], ["O", "2i", 0.0222, 0.2171, 0.5659], ["O", "2i", 0.1101, 0.8102, 0.9473], ["O", "2i", 0.1173, 0.1824, 0.8038], ["O", "2i", 0.1156, 0.4907, 0.1641], ["O", "2i", 0.1416, 0.3718, 0.3911], ["O", "2i", 0.2437, 0.1547, 0.1776], ["O", "2i", 0.2471, 0.3329, 1], ["O", "2i", 0.2644, 0.8366, 0.7004], ["O", "2i", 0.3107, 0.7959, 0.3153], ["O", "2i", 0.3356, 0.4853, 0.5829], ["O", "2i", 0.3458, 0.1285, 0.4866], ["O", "2i", 0.3864, 0.4874, 0.8315], ["O", "2i", 0.4863, 0.147, 0.9092]], "relaxed_in": "r²SCAN", "starting_structure": "a measured one from the Crystallography Open Database"}, "ground_state": {"method": "r²SCAN", "program": "dft", "energy_above_hull_meV_per_atom": 0, "magnetic_order": "none"}, "run_times": {"this_property": ["r²SCAN relaxation in a fixed cell for the elastic constants, 13 runs (48 atoms, 40 k-points): from 40 s (6 steps) to 1.9 min (7 steps) on 16 vCPUs, summing to 14 min."]}}